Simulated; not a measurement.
{"formula": "Cs2RbMgCl5", "space_group": "Immm", "property": "relaxed structure and formation energy", "method": {"name": "r²SCAN+rVV10", "program": "dft"}, "notes": ["A learned potential took the relaxation's first steps, and DFT finished it. No distortion of lower symmetry was looked for, except any that an order of spins or orbitals brings, so the crystal may be unstable against one.", "The hull is built from a list of measured and predicted phases of these elements, in the same method. Most of those were relaxed by a learned potential and then loosely by DFT, which in a few left the potential's cell as it was.", "A label such as Cl1 counts that element's sites, in the structure's order.", "The formation energy is relative to bcc Cs, bcc Rb, hcp Mg and Cl₂ molecules.", "Our list of phases has no other structure of this formula, so none was compared.", "The gap of a halide in r²SCAN+rVV10 is typically 25 to 35% too narrow, by our tests."], "values": {"formation_energy_eV_per_atom": -2.294, "energy_above_hull_meV_per_atom": 40, "cohesive_energy_eV_per_atom": 3.49, "band_gap_eV": 4.98, "gap_is_direct": true, "least_direct_gap_eV": 4.98, "density_g_per_cm3": 3.16, "volume_Å3_per_atom": 32.25, "magnetic_order": "none", "dimensions_of_bonding": 3, "is_polar": false, "nearest_neighbours_Å": {"Mg–Cl": 2.46, "Cs–Cl": 3.38, "Rb–Cl": 3.57}, "neighbours": {"Cs": "7 Cl (1 at 3.38, 2 at 3.41 and 4 at 3.45 Å)", "Rb": "10 Cl (8 at 3.57 and 2 at 3.68 Å)", "Mg": "6 Cl (2 at 2.46 and 4 at 2.53 Å) [MgCl₆ octahedron]", "Cl1": "2 Mg at 2.46 Å (180° apart), 2 Cs at 3.38 Å and 2 Rb at 3.68 Å", "Cl2": "1 Mg at 2.53 Å, 3 Cs (1 at 3.41 and 2 at 3.45 Å) and 2 Rb at 3.57 Å"}, "lowest_mixture_of_other_formulas": [{"formula": "CsMgCl3", "space_group": "P6_3/mmc", "share_of_atoms": 0.556, "formation_energy_eV_per_atom": -2.352, "structure_is_from": "the Materials Project"}, {"formula": "CsCl", "space_group": "Pm-3m", "share_of_atoms": 0.222, "formation_energy_eV_per_atom": -2.341, "structure_is_from": "the Materials Project"}, {"formula": "RbCl", "space_group": "Pm-3m", "share_of_atoms": 0.222, "formation_energy_eV_per_atom": -2.282, "structure_is_from": "the Materials Project"}], "energy_above_that_mixture_meV_per_atom": 40}, "structure": {"cell": {"a": 4.927, "b": 7.357, "c": 16.014}, "sites": [["Cs", "4i", 0, 0, 0.2891], ["Rb", "2b", 0, 0.5, 0.5], ["Mg", "2d", 0.5, 0, 0.5], ["Cl", "2c", 0.5, 0.5, 0], ["Cl", "8l", 0, 0.255, 0.1109]], "relaxed_in": "r²SCAN+rVV10", "before_relaxation": {"source": "a calculated one from the Alexandria database", "space_group": "Immm", "cell": {"a": 5.065, "b": 7.595, "c": 16.18}, "sites": [["Cs", "4i", 0, 0, 0.2901], ["Rb", "2b", 0, 0.5, 0.5], ["Mg", "2d", 0.5, 0, 0.5], ["Cl", "2c", 0.5, 0.5, 0], ["Cl", "8l", 0, 0.2605, 0.1116]]}}, "notes_on_the_results": {"notes": ["Through its 6 Cl, Mg shares corners with 2 Mg (Mg–Cl–Mg 180°). That count leaves out Cs and Rb.", "The RbCl in the mixture lies 5 meV per atom below its usual form, which is in space group Fm-3m (COD 9009736).", "No moments survive from a start with parallel spins.", "The band gap is direct, at Γ."], "on_the_method": {"known_error": "On compounds with a large volume per atom in our tests, it missed measured formation enthalpies by 0.06 eV per atom and volumes by 1.7% on average. Its competing phases and elements may have used any of our builds. Put on one zero, their energies agreed within 0.13 meV per atom in nine of ten, but about one magnetic run in fifty ended in another state."}}, "run_times": {"relaxation_and_ground_state": ["The learned potential PET-MAD, first guess at the structure, which DFT may not use (9 atoms): 13 s on 4 vCPUs (AMD EPYC).", "r²SCAN+rVV10 single point, 2 runs (9 atoms): 8 s (135 k-points) and 15 s (45 k-points, spin-polarised) on 4 vCPUs (Intel Xeon).", "r²SCAN+rVV10 relaxation (9 atoms, 45 k-points, 5 steps): 19 s on 4 vCPUs (Intel Xeon).", "r²SCAN+rVV10 single point with band energies (9 atoms, 45 k-points, bands at 60 k-points): 15 s on 16 vCPUs (Intel Xeon).", "r²SCAN+rVV10 single point with band energies (9 atoms, 45 k-points, bands at 4 k-points): 12 s on 4 vCPUs (Intel Xeon).", "Together these used 8.5 vCPU-minutes."]}}